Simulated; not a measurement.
{"formula": "V14MoRu", "space_group": "P4/mmm", "property": "Mössbauer parameters", "of": {"nucleus": "99Ru"}, "method": {"name": "r²SCAN", "program": "dft", "known_error": "In our tests its isomer shifts missed 11 measured ones by 0.06 mm/s on average, of a range of 1.9."}, "notes": ["The parameters are for atoms at rest. Velocities are for the γ ray of 89.4 keV. The coupling is eQVzz, for the excited level's tabulated quadrupole moment Q of +231 mb (Stone, IAEA, INDC(NDS)-0833, 2021).", "The hyperfine field rests on the calculated magnetic order, leaves out its orbital and dipolar parts, which can be as large, and isn't given as a value. In our tests on two oxides, with parallel spins, it was 0.9 and 2.9 times the measured one.", "The isomer shift is against Ru metal, from the density at the nucleus by a straight line that is fitted to the measured shifts of 11 sites. Four of those are complex ions, which we calculated in salts of our own choice. We haven't compared this nucleus's calculated couplings with measured ones.", "The gradients are those of the magnetic state, whose order, uneven filling of the orbitals or slight distortion can give a site a gradient or an asymmetry that the structure's symmetry forbids.", "The remaining notes are on the crystal's structure and ground state.", "r²SCAN can give a metal moments that are too large, or that the real one lacks, and can choose the wrong order."], "structure": {"cell": {"a": 5.979, "c": 5.991}, "sites": [["V", "1a", 0, 0, 0], ["V", "1c", 0.5, 0.5, 0], ["V", "2e", 0, 0.5, 0.5], ["V", "2f", 0, 0.5, 0], ["V", "8r", 0.2513, 0.2513, 0.2487], ["Mo", "1b", 0, 0, 0.5], ["Ru", "1d", 0.5, 0.5, 0.5]], "relaxed_in": "r²SCAN", "starting_structure": "a calculated one from the Alexandria database"}, "values": {"sites": {"Ru": {"isomer_shift_mm_per_s": 0.26, "quadrupole_coupling_mm_per_s": -0.05, "Vzz_1e21_V_per_m2": -0.63, "asymmetry": 0, "Vzz_axis": "along c", "contact_hyperfine_field_T": null}}}, "ground_state": {"method": "r²SCAN", "program": "dft", "energy_above_hull_meV_per_atom": 13, "magnetic_order": "ferromagnetic"}, "notes_on_the_results": {"notes": ["At Ru the calculation gives a contact hyperfine field of −7.8 T, counted as positive along the crystal's net spin moment.", "By Löwdin's projections, Ru's d orbitals hold 7.36 electrons, and dxy + dx²−y² − (dxz + dyz)/2 − dz² is +0.01, with z along the axis of Vzz. These counts move charge from anions to cations, so they compare only between sites with like neighbours, and to about 0.03 electron. A positive imbalance makes Vzz more positive, but uneven p orbitals, which aren't counted, often outweigh it."]}, "run_times": {"this_property": ["r²SCAN single point with electric field gradients, 2 runs (16 atoms, spin-polarised): 59 s (432 k-points) and 89 s (864 k-points) on 16 vCPUs (AMD EPYC).", "r²SCAN single point (16 atoms, 1,024 k-points, spin-polarised): 2.3 min on 16 vCPUs (AMD EPYC).", "Together these used 77 vCPU-minutes."]}}